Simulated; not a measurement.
{"title": "SiH₄(g) + Cl* → SiH₃* + HCl(g), at a surface Si atom on Cl-covered Si(111)", "sort": "exchange with a surface group", "process": "epitaxy on Si from the vapour, or its doping, pretreatment or contamination", "equation": "SiH₄(g) + Cl* → SiH₃* + HCl(g)", "surface": "Cl-covered Si(111): unreconstructed. Each dangling bond bears Cl. The site is a surface Si atom. In the equation, * marks a group on the surface.", "molecules": ["silane"], "series": [{"series": "exchange with a surface group, as the reaction changes (crystal: Si; face: (111); cover of the other sites: Cl; at a surface Si atom)", "what_changes": "the reaction", "here": "SiH₄(g) + Cl* → SiH₃* + HCl(g)"}, {"series": "exchange with a surface group, as the face changes (reaction: SiH₄(g) + Cl* → SiH₃* + HCl(g); crystal: Si; cover of the other sites: Cl)", "what_changes": "the face", "here": "(111), at a surface Si atom"}, {"series": "exchange with a surface group, as the crystal changes (reaction: SiH₄(g) + Cl* → SiH₃* + HCl(g); face: (111); cover of the other sites: Cl)", "what_changes": "the crystal", "here": "Si, at a surface Si atom"}], "method": {"slab": "The slab has 8 atomic layers, and was built at the bulk's r²SCAN+rVV10 lattice constants. Its lowest two layers are held, as is the underside's ending of H. The top's reconstruction and cover were chosen, and weren't tested against others. For this record DFT relaxed all but the 27 held atoms of the slab's 90 (Si₇₂H₉Cl₉), in a periodic cell of 11.53 by 11.53 Å at 120° (1.15 nm²) that is 30 Å high. Any DFT that went into making the slab beforehand, as for its lattice constants, was done in our DFT code, another plane-wave PAW code.", "dft": "Plane-wave PAW DFT in VASP 6.6.1, with a cutoff of 500 eV, a 2×2 mesh of k-points shifted from Γ by 0.5 and 0.5 of a step, Gaussian smearing of 0.02 eV and a dipole correction. Each gas is one molecule in a box, at the same cutoff. The PAW datasets are VASP's Cl_h, H_GW and Si, whose projectors are applied in real space on slabs. Structures were converged on r²SCAN+rVV10's own forces, to 0.03 eV/Å unless a doubt says otherwise, by our optimiser, in which a learned potential only chooses the next point. Each energy is then a single point from a fresh start, with its total moment held at a whole number. Where a closed shell on a slab had orbitals that polarise easily, or a narrow gap, a start with opposed moments was tried too, and a triplet if that won, if the gap was narrow or, in r²SCAN+rVV10, if one atom had filled and empty levels close together. A molecule with a small gap was tried at other total moments. Other methods began from r²SCAN+rVV10's moments, and on a slab kept an open shell's total. The lowest state is given, and that search can miss a lower one. The values in HSE06-D3(BJ), rev-vdW-DF2 and RPBE are such single points on r²SCAN+rVV10's structures, and not those methods' own minima or saddles. RPBE has no dispersion term, so can put a state that dispersion binds, as it does a large adsorbed molecule, far too high. Short launches in RPBE start each run, seed its spins, and print the charges of r²SCAN+rVV10's orbitals, which they then hold still. Their energies and forces, of which VASP can warn, aren't used.", "search": "Paths were searched with the potential PET-MAD (PET-MAD-S 1.6, learned from r²SCAN without spin), with D3(BJ) added. From 1 choice of reacting atoms it relaxed 112 poses with the bonds half made, tried to climb from 19 of them to saddles, and drove the bonds from 10 other starts, and found 6 paths, repeats included. 2 of the lowest paths were then tried in DFT. The record gives one that runs downhill from the gas if there is one, and otherwise the lowest, preferring those without side reactions. Each saddle has a negative curvature in DFT, and was followed down on both sides. A lower path, or another reaction altogether, may exist. Any barrier between the gas and the path's start wasn't searched for in DFT.", "clusters": "A value “on a cluster” is the slab's in HSE06-D3(BJ), plus the named method's less HSE06-D3(BJ)'s on H13ClSi5, which is cut from each structure around the reacting atoms, with H on its 9 cut bonds. A gas is its own cluster. Those runs are PySCF's, all-electron and scalar-relativistic (X2C), with density fitting and no counterpoise correction. The functionals are in x2c-TZVPPall with added diffuse functions, and the VV10 and rVV10 terms are evaluated on densities that were converged without them. CCSD(T) is on restricted Hartree–Fock orbitals in x2c-TZVPPall, with a frozen core, and without the empty natural orbitals that MP2 and HSE06 hardly fill. MP2 adds those orbitals and the step to x2c-QZVPPall with diffuse functions, without extrapolating. Whatever the cluster leaves out, such as most of a molecule's binding by dispersion, stays the hybrid's. As a test of the cut, the change from r²SCAN+rVV10 to HSE06-D3(BJ) in the barrier differs by 0.07 eV between cluster and slab, or 2% of that value. In six other cases, ωB97M-V's values on a cluster lay a mean 0.07 eV (6%) from its values on the whole slab in our DFT code, mostly binding more, and 0.19 eV (25%) for one adsorption.", "zero_point_terms": "They are harmonic, from the vibrations of 10 atoms at and around the reacting bonds, with all the others held. Each is for r²SCAN+rVV10's own states, and needn't suit a method whose value is between others. DFT's are from central differences of 0.03 Å, which soften the turning of an X–H, so that a free H₂'s or HF's reads up to about 200i cm⁻¹. "}, "known_errors": ["This sort of step hasn't been checked against measurements. Where 17 of our saddles' energies from the gas were set against experiments, mostly for small molecules on silicon and metals, r²SCAN+rVV10 was off by 0.38 eV on average (70% of their mean size), and too low in 16. On the same structures the error was 0.30 eV (55%) in rev-vdW-DF2, 0.28 eV (51%) in RPBE. These checks, and any counts of repeated searches, are from calculations in our DFT code, another code. On our DFT code's structures for 81 cases, VASP's barriers and energies differed from that code's by a mean 0.016 eV in r²SCAN+rVV10 (1.4% of their mean size), by 0.009 eV or less in HSE06-D3(BJ) and RPBE (under 1%), and by 0.031 eV in rev-vdW-DF2 (3%). In the 38 quickest of 64 cases that were repeated whole, r²SCAN+rVV10's values differed by a median 0.013 eV (1%). But three of those searches ended with another path or site, and had values up to fourfold, or 1.5 eV, apart.", "In 94 random steps of this kind, a second search with two to four times the tries found a path more than 0.1 eV lower, or one with no barrier, in 6, where barriers averaged 1.0 eV. Six slower ones hadn't ended, and neither search can find a mechanism that wasn't among its routes.", "In our DFT code, a finer k-mesh moved barriers and reaction energies by under 0.01 eV on average (under 1%), and by 0.17 eV at most.", "Energies are electronic ones, extrapolated to no smearing, with no zero-point, thermal or entropy terms and no spin–orbit coupling. They hold for this slab and coverage, and the slab's size wasn't varied for this case."], "doubts": ["Some of these results are doubtful; see the notes after them."], "reacting_bonds": {"site_and_mechanism": "the two bonds swap partners", "bonds_to_form": ["Si91–Si5", "H92–Cl89"], "bonds_to_break": ["Si91–H92", "Si5–Cl89"]}, "outcome": "One saddle was found on the path.", "values": [{"quantity": "barrier", "definition": "The energy of the saddle less that of the path's start.", "eV": {"r²SCAN+rVV10": 4.1, "CCSD(T) on a cluster": 4.5, "HSE06-D3(BJ)": 4.05, "rev-vdW-DF2": 3.83, "RPBE": 4.8, "ωB97M-V on a cluster": 4.4}, "agreement": "The slab's 3 methods with dispersion span 0.27 eV, or 7% of r²SCAN+rVV10's value.", "zero_point_term_to_add_eV": {"r²SCAN+rVV10": -0.07}}, {"quantity": "saddle's energy from the gas", "definition": "The energy of the saddle less that of the reactants apart. It's negative where the saddle lies below the gas's level.", "eV": {"r²SCAN+rVV10": 3.95, "CCSD(T) on a cluster": 4.34, "HSE06-D3(BJ)": 3.87, "rev-vdW-DF2": 3.68, "RPBE": 4.85, "ωB97M-V on a cluster": 4.23}, "agreement": "The slab's 3 methods with dispersion agree on the sign, and span 0.27 eV, or 7% of r²SCAN+rVV10's value. RPBE, without dispersion, has the same sign as r²SCAN+rVV10.", "zero_point_term_to_add_eV": {"r²SCAN+rVV10": -0.05}}, {"quantity": "reverse barrier", "definition": "The energy of the saddle less that of the path's end.", "eV": {"r²SCAN+rVV10": 3.5, "CCSD(T) on a cluster": 3.93, "HSE06-D3(BJ)": 3.57, "rev-vdW-DF2": 3.28, "RPBE": 4.06, "ωB97M-V on a cluster": 3.75}, "agreement": "The slab's 3 methods with dispersion span 0.29 eV, or 8% of r²SCAN+rVV10's value.", "zero_point_term_to_add_eV": {"r²SCAN+rVV10": -0.06}}, {"quantity": "largest rise", "definition": "Each method's own largest rise from one state to a later one, between the reactants and the products, among the states that it calculated. In r²SCAN+rVV10 it's from the path's start to the saddle.", "eV": {"r²SCAN+rVV10": 4.1, "CCSD(T) on a cluster": 4.5, "HSE06-D3(BJ)": 4.05, "rev-vdW-DF2": 3.83, "RPBE": 4.85, "ωB97M-V on a cluster": 4.4}, "agreement": "The slab's 3 methods with dispersion span 0.27 eV, or 7% of r²SCAN+rVV10's value.", "zero_point_term_to_add_eV": {"r²SCAN+rVV10": -0.07}}, {"quantity": "adsorption energy", "definition": "The energy of the path's start less that of the reactants apart. It's negative where the gas binds, before it reacts. Only places near the reacting sites were searched.", "eV": {"r²SCAN+rVV10": -0.14, "CCSD(T) on a cluster": -0.16, "HSE06-D3(BJ)": -0.18, "rev-vdW-DF2": -0.15, "RPBE": 0.06, "ωB97M-V on a cluster": -0.17}, "agreement": "The slab's 3 methods with dispersion agree on the sign, and span 0.04 eV, or 29% of r²SCAN+rVV10's value. RPBE, without dispersion, has the opposite sign to r²SCAN+rVV10.", "zero_point_term_to_add_eV": {"r²SCAN+rVV10": 0.02}}, {"quantity": "reaction energy", "definition": "The energy of the products apart less that of the reactants apart. It's negative where the step releases energy. The surface after was relaxed from this path's end, and may not be in its lowest form.", "eV": {"r²SCAN+rVV10": 0.64, "CCSD(T) on a cluster": 0.58, "HSE06-D3(BJ)": 0.48, "rev-vdW-DF2": 0.57, "RPBE": 0.76, "ωB97M-V on a cluster": 0.64}, "agreement": "The slab's 3 methods with dispersion agree on the sign, and span 0.16 eV, or 25% of r²SCAN+rVV10's value. RPBE, without dispersion, has the same sign as r²SCAN+rVV10.", "zero_point_term_to_add_eV": {"r²SCAN+rVV10": -0.01}}, {"quantity": "reaction energy before anything leaves", "definition": "The energy of the path's end less that of the reactants apart.", "eV": {"r²SCAN+rVV10": 0.46, "CCSD(T) on a cluster": 0.41, "HSE06-D3(BJ)": 0.3, "rev-vdW-DF2": 0.4, "RPBE": 0.79, "ωB97M-V on a cluster": 0.47}, "agreement": "The slab's 3 methods with dispersion agree on the sign, and span 0.16 eV, or 35% of r²SCAN+rVV10's value. RPBE, without dispersion, has the same sign as r²SCAN+rVV10.", "zero_point_term_to_add_eV": {"r²SCAN+rVV10": 0.01}}, {"quantity": "desorption energy of what leaves", "definition": "The energy of the products apart less that of the path's end. It includes the surface's relaxation afterwards, and no barrier to it was searched for.", "eV": {"r²SCAN+rVV10": 0.18, "CCSD(T) on a cluster": 0.17, "HSE06-D3(BJ)": 0.18, "rev-vdW-DF2": 0.17, "RPBE": -0.04, "ωB97M-V on a cluster": 0.17}, "agreement": "The slab's 3 methods with dispersion agree on the sign, and span 0.01 eV, or 6% of r²SCAN+rVV10's value. RPBE, without dispersion, has the opposite sign to r²SCAN+rVV10.", "zero_point_term_to_add_eV": {"r²SCAN+rVV10": -0.02}}], "rate_constants": {"about": "log₁₀ of rates in s⁻¹ over one saddle at one site, by harmonic transition-state theory. Each takes its method's energies, and r²SCAN+rVV10's quantum vibrations of the atoms that the zero-point terms cover, with those under 50 cm⁻¹ raised to that. The spread is that of the methods with dispersion. It isn't the whole error, since tunnelling, other paths, anharmonic motion and the other atoms' entropy are left out. None is given where a barrier is too low for the theory, or from a molecule that the method binds by under 3kT. They haven't been checked against measurements, and aren't rates of growth or etching.", "tables": [{"of": "From the gas over the saddle. It's for a free site and an ideal gas at 1 Torr, and holds while adsorbed molecules mostly desorb again. None is given where they would mostly fill the site.", "rates": [{"celsius": 400, "log10_per_second": {"r²SCAN+rVV10": -26.5, "CCSD(T) on a cluster": -29.4, "HSE06-D3(BJ)": -25.8, "rev-vdW-DF2": -24.4, "RPBE": -33.2, "ωB97M-V on a cluster": -28.5}, "spread_in_decades": 5.0}, {"celsius": 600, "log10_per_second": {"r²SCAN+rVV10": -19.6, "CCSD(T) on a cluster": -21.8, "HSE06-D3(BJ)": -19.1, "rev-vdW-DF2": -18.0, "RPBE": -24.8, "ωB97M-V on a cluster": -21.2}, "spread_in_decades": 3.8}, {"celsius": 800, "log10_per_second": {"r²SCAN+rVV10": -15.3, "CCSD(T) on a cluster": -17.1, "HSE06-D3(BJ)": -14.9, "rev-vdW-DF2": -14.0, "RPBE": -19.5, "ωB97M-V on a cluster": -16.6}, "spread_in_decades": 3.1}, {"celsius": 1000, "log10_per_second": {"r²SCAN+rVV10": -12.3, "CCSD(T) on a cluster": -13.8, "HSE06-D3(BJ)": -11.9, "rev-vdW-DF2": -11.2, "RPBE": -15.8, "ωB97M-V on a cluster": -13.3}, "spread_in_decades": 2.6}]}]}, "notes": ["HSE06-D3(BJ)'s exact exchange is on VASP's coarser grid (PRECFOCK = Fast). "], "states": {"about": "All of these are r²SCAN+rVV10's, unless a key names another method. An atom's number is its place in the cell, and a bonded neighbour is any atom within about 1.3 times the sum of the covalent radii, which at a saddle can be a mere contact. Energies count from the surface before the step, with any arriving gas far away. An imaginary wavenumber is from DFT's curvature along a direction that the optimiser's model gave, so its size is roughly a lower limit. Stiff vibrations are the harmonic ones above 1300 cm⁻¹, of the atoms around the reacting bonds alone. A slab's gap and edges are those of the whole thin slab at its k-points, surface states and underside included, so they aren't the material's own. Those points omit Γ, so they can overstate even the slab's gap, and serve only to compare states. Where a molecule has no bound empty level, its LUMO is a state of its box. The dipole is the whole cell's, and is positive where its positive end is on top. Bader's charges are left out where their basins were doubtful, and on a slab with covalent bonds between like atoms, where their signs can mislead. Hirshfeld's are on another scale, and are usually several times smaller. ", "in_order": [{"state": "the surface before the step", "is": "a minimum", "lengths_Å": {"Si5–Cl89": 2.06}, "bonded_neighbours_Å": {"Si5": "Cl89 2.06, Si14 2.35, Si18 2.35, Si17 2.35", "Cl89": "Si5 2.06"}, "hirshfeld_charges_e": {"Si5": 0.1, "Cl89": -0.08}, "gap_eV": {"r²SCAN+rVV10": 1.19, "HSE06-D3(BJ)": 1.61}, "band_edges_from_the_vacuum_eV": {"r²SCAN+rVV10": {"highest_filled": -6.01, "lowest_empty": -4.82}, "HSE06-D3(BJ)": {"highest_filled": -6.34, "lowest_empty": -4.73}}, "dipole_e_Å": -0.69}, {"state": "the arriving gas", "is": "a molecule of SiH₄", "lengths_Å": {"Si91–H92": 1.48}, "stiff_vibrations_per_cm": [2233, 2243, 2243, 2244], "bonded_neighbours_Å": {"Si91": "H93 1.48, H94 1.48, H95 1.48, H92 1.48", "H92": "Si91 1.48"}, "hirshfeld_charges_e": {"Si91": 0.29, "H92": -0.07}, "homo_lumo_gap_eV": {"r²SCAN+rVV10": 8.75, "HSE06-D3(BJ)": 9.0}}, {"state": "the path's start", "is": "a minimum", "energy_eV": -0.14, "lengths_Å": {"Si91–Si5": 5.84, "H92–Cl89": 5.26, "Si91–H92": 1.48, "Si5–Cl89": 2.06}, "stiff_vibrations_per_cm": [2231, 2241, 2242, 2243], "bonded_neighbours_Å": {"Si5": "Cl89 2.06, Si14 2.35, Si18 2.35, Si17 2.35", "Cl89": "Si5 2.06", "Si91": "H95 1.48, H93 1.48, H94 1.48, H92 1.48", "H92": "Si91 1.48"}, "hirshfeld_charges_e": {"Si5": 0.1, "Cl89": -0.06, "Si91": 0.26, "H92": -0.07}, "gap_eV": {"r²SCAN+rVV10": 1.19, "HSE06-D3(BJ)": 1.62}, "dipole_e_Å": -0.69}, {"state": "the saddle", "is": "a saddle", "energy_eV": 3.95, "lengths_Å": {"Si91–Si5": 2.59, "H92–Cl89": 1.61, "Si91–H92": 1.65, "Si5–Cl89": 3.01}, "angles_deg": {"H92–Si91–Si5": 92, "Cl89–Si5–Si91": 62, "Si91–H92–Cl89": 127, "Si5–Cl89–H92": 79}, "imaginary_wavenumber_per_cm": 707, "stiff_vibrations_per_cm": [1436, 1880, 1938, 2254], "bonded_neighbours_Å": {"Si5": "H95 1.86, H93 1.87, Si17 2.35, Si18 2.38, Si14 2.38, Si91 2.59", "Cl89": "H92 1.61", "Si91": "H94 1.47, H93 1.55, H95 1.55, H92 1.65, Si5 2.59", "H92": "Cl89 1.61, Si91 1.65"}, "hirshfeld_charges_e": {"Si5": 0.1, "Cl89": -0.14, "Si91": 0.19, "H92": 0.0}, "gap_eV": {"r²SCAN+rVV10": 1.19, "HSE06-D3(BJ)": 1.61}, "dipole_e_Å": -0.56, "other_bonds_since_the_reactants": "Si5–H93 and Si5–H95 formed"}, {"state": "the path's end", "is": "a minimum", "energy_eV": 0.46, "lengths_Å": {"Si91–Si5": 2.37, "H92–Cl89": 1.28, "Si91–H92": 4.56, "Si5–Cl89": 6.51}, "stiff_vibrations_per_cm": [2255, 2278, 2280, 2919], "bonded_neighbours_Å": {"Si5": "Si14 2.36, Si18 2.36, Si17 2.36, Si91 2.37", "Cl89": "H92 1.28", "Si91": "H94 1.48, H95 1.48, H93 1.48, Si5 2.37", "H92": "Cl89 1.28"}, "hirshfeld_charges_e": {"Si5": 0.01, "Cl89": -0.12, "Si91": 0.18, "H92": 0.06}, "gap_eV": {"r²SCAN+rVV10": 1.21, "HSE06-D3(BJ)": 1.63}, "dipole_e_Å": -0.79}, {"state": "the surface after the step", "is": "a minimum", "lengths_Å": {"Si91–Si5": 2.37}, "stiff_vibrations_per_cm": [2256, 2277, 2281], "bonded_neighbours_Å": {"Si5": "Si14 2.36, Si18 2.36, Si17 2.36, Si91 2.37", "Si91": "H93 1.47, H95 1.48, H94 1.48, Si5 2.37"}, "hirshfeld_charges_e": {"Si5": 0.01, "Si91": 0.18}, "gap_eV": {"r²SCAN+rVV10": 1.2, "HSE06-D3(BJ)": 1.63}, "band_edges_from_the_vacuum_eV": {"r²SCAN+rVV10": {"highest_filled": -5.85, "lowest_empty": -4.64}, "HSE06-D3(BJ)": {"highest_filled": -6.16, "lowest_empty": -4.53}}, "dipole_e_Å": -0.58}, {"state": "the leaving gas", "is": "a molecule of HCl", "lengths_Å": {"H92–Cl89": 1.28}, "stiff_vibrations_per_cm": [2980], "bonded_neighbours_Å": {"Cl89": "H92 1.28", "H92": "Cl89 1.28"}, "hirshfeld_charges_e": {"Cl89": -0.11, "H92": 0.11}, "homo_lumo_gap_eV": {"r²SCAN+rVV10": 7.79, "HSE06-D3(BJ)": 8.31}}]}, "structures": {"about": "Positions in Å of the reacting groups and the atoms that hold them, with the vacuum along +z. The slab is periodic in its plane, so two bonded atoms may be printed a cell apart. The minima and saddles are r²SCAN+rVV10's.", "the path's start": "Si5 1.92 5.55 17.66; Si14 1.92 3.33 16.90; Si17 0.00 6.65 16.89; Si18 3.85 6.65 16.90; Cl89 1.92 5.55 19.72; Si91 0.04 6.89 23.02; H92 0.14 6.86 24.50; H93 0.01 5.50 22.51; H94 -1.21 7.58 22.63; H95 1.21 7.60 22.47", "the saddle": "Si5 1.85 5.59 17.81; Si14 1.92 3.36 16.99; Si17 -0.04 6.68 16.94; Si18 3.82 6.64 16.99; Cl89 3.47 4.65 20.17; Si91 0.95 6.11 20.19; H92 2.23 5.37 20.90; H93 0.84 4.90 19.22; H94 -0.31 6.84 19.94; H95 1.94 6.81 19.22", "the path's end": "Si5 1.93 5.54 17.80; Si14 1.91 3.35 16.92; Si17 0.03 6.65 16.93; Si18 3.82 6.63 16.92; Cl89 5.62 3.44 22.72; Si91 1.93 5.53 20.17; H92 5.77 3.44 21.45; H93 1.07 4.43 20.63; H94 1.40 6.83 20.64; H95 3.32 5.35 20.64"}, "notes_on_the_results": {"doubts": ["Another proposed path, which might be lower, came to nothing in DFT. It reacted in another way first."]}, "run_times": ["relaxations with the learned potential PET-MAD and D3(BJ) (90 atoms): 24 s on 8 vCPUs (AMD EPYC).", "search for the step's paths with the learned potential PET-MAD and D3(BJ) (95 atoms): 4,151 s on 16 vCPUs (AMD EPYC).", "single points of a molecule or a capped cluster in HSE06-D3(BJ), ωB97M-V, r²SCAN+rVV10, in a triple-zeta basis, in PySCF, 7 runs (2 to 19 atoms): 8 to 149 s each on 8 vCPUs (AMD EPYC).", "CCSD(T) of a molecule or a capped cluster in a triple-zeta basis, with MP2 in a quadruple-zeta one, in PySCF, 7 runs (2 to 19 atoms): 6 to 241 s each on 8 vCPUs (AMD EPYC, Intel Xeon)."]}